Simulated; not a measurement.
{"material": "amorphous SrTiO₃", "defect": "interstitial Ag", "method": "These results are calculated by density functional theory, in the hybrid HSE06 unless a key names another functional. The film is modelled by 6 periodic cells, with no surface, which were chosen from 8 for a low energy and a wide gap. First the learned potential PET-MAD-S 1.6 quenched them from the melt at about 60 K/ps, with springs to keep hot anions from pairing. r²SCAN then aged each by keeping whichever of over 100 local disturbances lowered it, and r²SCAN+rVV10 relaxed it to zero stress. Plain r²SCAN then relaxed its atoms once more. Each site is a random hollow of a cell. The film only relaxes about the defect, and isn't melted or annealed with it, so an impurity that was there during growth may be bonded otherwise. The search can move the defect by a bond or more, and to another place at each charge. Our plane-wave PAW DFT code relaxed each charge at fixed volume and spin, first in r²SCAN (500 eV) from distorted starts and from the neighbouring charges' structures, and then in HSE06 (450 eV) from the best of those, and at some sites also from the bond that two holes make in the cell with nothing added, at Γ. Spin–orbit coupling and zero-point motion are left out. Charged cells have Kumagai and Oba's correction, and vertical levels that of Gake et al., both in our own code, with the film's dielectric constants from perturbation theory in r²SCAN, at Γ in one to three of its cells. A carrier that is trapped away from the defect gets a point charge of its own, even in a neutral cell. Where such a neutral has one pair and no spin, the defect's point charge is shifted by the dipole of the ions' moves. With a distant carrier the correction is rough, and can be off by more than the error stated below.", "known_error": "In our tests, mostly on vacancies, H and main-group guests in oxides and nitrides, a site's thermodynamic level in HSE06 moved by 0.05 eV in VASP at the same structures (root mean square), by 0.2 in a cell four times as large, and by 0.2 with 60% more starts, which moved a mean of six sites by 0.1. Most hardly moved, and a few by 1 eV or more. Those starts moved HSE06's vertical levels by 0.4 eV, and formation energies in both HSE06 and r²SCAN by 0.2, apart from two sites in Si₃N₄. Where we compared them, HSE06's gaps of such cells lay from about 1.5 eV under measured ones (SiO₂ and AlN) to about 1 over (Nb₂O₅), so whether a level near an edge is in a real film's gap isn't settled.", "check_against_measurements": "In HSE06, eleven vertical levels in amorphous oxides were 0.9 eV from measured absorption, photoemission and detrapping energies (root mean square), which misses our bar of 0.6, though an absorption also has the attraction that these leave out. The error in a change was 1.2 eV, against 2.1 for predicting none. HSE06's thermodynamic levels in two silicate glasses failed against redox potentials in melts: under 80% of pairs were in order, and changes were worse than predicting none. A melt compensates each charge and these cells don't, and the errors follow the defect's charge, by about 1 eV for each unit.", "definitions": "A level is the Fermi level at which two relaxed charges are equal in energy, whatever barrier lies between them. A vertical level keeps the atoms of its first charge, and has no attraction between electron and hole. Each method's edges are its own highest filled and lowest empty levels of the same cell with nothing added. They can be tail states, and they and the film's own traps can lie on the miscoordinated atoms that a fast quench leaves. U is the level at which a charge gains an electron less that at which it loses one. It is given only at sites where every carrier is on or beside the defect, and the spin on the Ag changes in both steps with no bond between anions made or broken, so its mean needn't be the difference of the mean levels. A carrier counts as spread if under about half of it lies in a sphere of 15 atoms' volume. So small a cell can't hold a shallow, hydrogen-like state. A state with no unpaired electron is spin-restricted. Some vertical levels' final states were also tried with two unpaired electrons, of parallel or opposed spins, and the lowest that is on or beside the defect counts. Each method has its own state of each charge, which is the lowest that it found before any correction, except that one with a spread carrier has to be 0.7 eV lower to count, and one with a carrier trapped elsewhere 0.5 eV. Charges that weren't tried can be lower, as the film itself can trap further carriers. A bond is any contact within 0.45 Å of the covalent radii's sum that no third atom bridges at over 80°. But two cations, or two anions, that have two N or O neighbours in common count as bonded only if they share a filled orbital near the gap. Formation energies have the Fermi level at the method's own valence edge, and exchange atoms with fcc Ag. They leave out what the glass itself gained, where undoing the defect shows a gain. If the Ag held all the change, its formal valence would be the charge.", "charges_tried": ["+3", "+2", "+1", "0", "−1"], "sites": 6, "levels": [{"charges": "+3/+2", "above_valence_edge_in_hse06_ev": null, "below_conduction_edge_in_hse06_ev": null, "above_valence_edge_by_site_in_hse06_ev": [null, 0.8, 1.03, 2.08, 1.16, 0.52], "above_valence_edge_where_all_carriers_are_on_or_beside_the_defect_in_hse06_ev": {"mean": 0.88, "standard_deviation": 0.28, "sites": 4}, "above_valence_edge_in_r2scan_ev": {"mean": 0.33, "standard_deviation": 0.37, "sites": 6}, "notes_on_hse06": ["At 1 of the 6 sites there is no value, as our model of point charges can't reliably place the carriers of charge +3.", "At 1 of the 6 sites the spin changes on the atoms beside the Ag, and hardly on the Ag itself.", "At 1 of the 6 sites a carrier lies mainly on the film's atoms beyond the defect's first neighbours at charge +3, in a trap that the film has anyway or that the defect made."]}, {"charges": "+2/+1", "above_valence_edge_in_hse06_ev": {"mean": 0.94, "standard_deviation": 0.27, "sites": 6}, "below_conduction_edge_in_hse06_ev": {"mean": 3.87, "standard_deviation": 0.17, "sites": 6}, "above_valence_edge_by_site_in_hse06_ev": [1.06, 1.17, 0.67, 0.63, 1.27, 0.83], "above_valence_edge_in_r2scan_ev": {"mean": 0.37, "standard_deviation": 0.26, "sites": 6}, "notes_on_hse06": ["At 1 of the 6 sites the spin changes on the atoms beside the Ag, and hardly on the Ag itself."]}, {"charges": "+1/0", "above_valence_edge_in_hse06_ev": {"mean": 3.95, "standard_deviation": 0.24, "sites": 6}, "below_conduction_edge_in_hse06_ev": {"mean": 0.86, "standard_deviation": 0.27, "sites": 6}, "above_valence_edge_by_site_in_hse06_ev": [4.08, 4.11, 3.62, 3.73, 3.91, 4.25], "above_valence_edge_where_all_carriers_are_on_or_beside_the_defect_in_hse06_ev": {"mean": 4.04, "standard_deviation": 0.22, "sites": 4}, "above_valence_edge_in_r2scan_ev": {"mean": 3.22, "standard_deviation": 0.21, "sites": 6}, "notes_on_hse06": ["At 2 of the 6 sites a carrier lies mainly on the film's atoms beyond the defect's first neighbours at charge 0, in a trap that the film has anyway or that the defect made.", "At 1 of the 6 sites the spin changes on the atoms beside the Ag, and hardly on the Ag itself."]}, {"charges": "0/−1", "above_valence_edge_in_hse06_ev": {"mean": 3.94, "standard_deviation": 0.33, "sites": 6}, "below_conduction_edge_in_hse06_ev": {"mean": 0.86, "standard_deviation": 0.29, "sites": 6}, "above_valence_edge_by_site_in_hse06_ev": [4.01, 4.2, 4.02, 3.38, 4.28, 3.76], "above_valence_edge_where_all_carriers_are_on_or_beside_the_defect_in_hse06_ev": {"mean": 3.84, "standard_deviation": 0.35, "sites": 4}, "above_valence_edge_in_r2scan_ev": {"mean": 3.19, "standard_deviation": 0.36, "sites": 6}, "notes_on_hse06": ["At 2 of the 6 sites a carrier lies mainly on the film's atoms beyond the defect's first neighbours at charge 0 and −1, in a trap that the film has anyway or that the defect made.", "At 1 of the 6 sites the spin changes on the atoms beside the Ag, and hardly on the Ag itself."]}, {"charges": "+3/+1", "above_valence_edge_in_hse06_ev": null, "below_conduction_edge_in_hse06_ev": null, "above_valence_edge_by_site_in_hse06_ev": [null, 0.99, 0.85, 1.36, 1.22, 0.68], "above_valence_edge_where_all_carriers_are_on_or_beside_the_defect_in_hse06_ev": {"mean": 0.93, "standard_deviation": 0.23, "sites": 4}, "above_valence_edge_in_r2scan_ev": {"mean": 0.35, "standard_deviation": 0.23, "sites": 6}, "notes_on_hse06": ["At 1 of the 6 sites there is no value, as our model of point charges can't reliably place the carriers of charge +3.", "At 1 of the 6 sites a carrier lies mainly on the film's atoms beyond the defect's first neighbours at charge +3, in a trap that the film has anyway or that the defect made."]}, {"charges": "+1/−1", "above_valence_edge_in_hse06_ev": {"mean": 3.95, "standard_deviation": 0.22, "sites": 6}, "below_conduction_edge_in_hse06_ev": {"mean": 0.86, "standard_deviation": 0.21, "sites": 6}, "above_valence_edge_by_site_in_hse06_ev": [4.05, 4.15, 3.82, 3.55, 4.09, 4.01], "above_valence_edge_where_all_carriers_are_on_or_beside_the_defect_in_hse06_ev": {"mean": 3.94, "standard_deviation": 0.26, "sites": 4}, "above_valence_edge_in_r2scan_ev": {"mean": 3.2, "standard_deviation": 0.23, "sites": 6}, "notes_on_hse06": ["At 2 of the 6 sites a carrier lies mainly on the film's atoms beyond the defect's first neighbours at charge −1, in a trap that the film has anyway or that the defect made."]}], "vertical_levels": [{"from_charge": "+3", "to_charge": "+2", "above_valence_edge_in_hse06_ev": {"mean": 2.2, "standard_deviation": 0.34, "sites": 3}, "below_conduction_edge_in_hse06_ev": {"mean": 2.67, "standard_deviation": 0.25, "sites": 3}, "above_valence_edge_by_site_in_hse06_ev": [null, 2.12, null, null, 2.57, 1.9], "notes_on_hse06": ["At 3 of the 6 sites there is no value, as a carrier lay away from the defect, the orbital nearest the gap wasn't the defect's, the changed state wasn't found on it, a calculation failed, or a relaxed state is in doubt. Any mean leaves such sites out."]}, {"from_charge": "+2", "to_charge": "+3", "above_valence_edge_in_hse06_ev": {"mean": -0.48, "standard_deviation": 0.2, "sites": 4}, "below_conduction_edge_in_hse06_ev": {"mean": 5.34, "standard_deviation": 0.08, "sites": 4}, "above_valence_edge_by_site_in_hse06_ev": [-0.55, -0.4, null, null, -0.26, -0.73], "notes_on_hse06": ["At 4 of the 6 sites it lies within the valence band.", "At 2 of the 6 sites there is no value, as a carrier lay away from the defect, the orbital nearest the gap wasn't the defect's, the changed state wasn't found on it, a calculation failed, or a relaxed state is in doubt. Any mean leaves such sites out."]}, {"from_charge": "+2", "to_charge": "+1", "above_valence_edge_in_hse06_ev": {"mean": 2.37, "standard_deviation": 0.26, "sites": 6}, "below_conduction_edge_in_hse06_ev": {"mean": 2.44, "standard_deviation": 0.18, "sites": 6}, "above_valence_edge_by_site_in_hse06_ev": [2.29, 2.69, 2.27, 2.02, 2.67, 2.28]}, {"from_charge": "+1", "to_charge": "+2", "above_valence_edge_in_hse06_ev": {"mean": -0.24, "standard_deviation": 0.24, "sites": 4}, "below_conduction_edge_in_hse06_ev": {"mean": 5.09, "standard_deviation": 0.15, "sites": 4}, "above_valence_edge_by_site_in_hse06_ev": [null, -0.2, -0.45, -0.4, 0.08, null], "notes_on_hse06": ["At 2 of the 6 sites there is no value, as a carrier lay away from the defect, the orbital nearest the gap wasn't the defect's, the changed state wasn't found on it, or a calculation failed. Any mean leaves such sites out.", "At 3 of the 6 sites it lies within the valence band."]}, {"from_charge": "0", "to_charge": "+1", "above_valence_edge_in_hse06_ev": {"mean": 2.69, "standard_deviation": 0.24, "sites": 4}, "below_conduction_edge_in_hse06_ev": {"mean": 2.12, "standard_deviation": 0.18, "sites": 4}, "above_valence_edge_by_site_in_hse06_ev": [2.77, 2.98, null, 2.4, null, 2.61], "notes_on_hse06": ["At 2 of the 6 sites there is no value, as a carrier lay away from the defect, the orbital nearest the gap wasn't the defect's, the changed state wasn't found on it, or a calculation failed. Any mean leaves such sites out."]}, {"from_charge": "0", "to_charge": "−1", "above_valence_edge_in_hse06_ev": {"mean": 4.87, "standard_deviation": 0.25, "sites": 4}, "below_conduction_edge_in_hse06_ev": {"mean": -0.06, "standard_deviation": 0.27, "sites": 4}, "above_valence_edge_by_site_in_hse06_ev": [4.91, 5.05, null, 4.51, null, 5.0], "notes_on_hse06": ["At 3 of the 6 sites it lies within the conduction band.", "At 2 of the 6 sites there is no value, as a carrier lay away from the defect, the orbital nearest the gap wasn't the defect's, the changed state wasn't found on it, or a calculation failed. Any mean leaves such sites out."]}, {"from_charge": "−1", "to_charge": "0", "above_valence_edge_in_hse06_ev": {"mean": 2.78, "standard_deviation": 0.44, "sites": 4}, "below_conduction_edge_in_hse06_ev": {"mean": 2.03, "standard_deviation": 0.35, "sites": 4}, "above_valence_edge_by_site_in_hse06_ev": [3.02, 3.25, null, 2.29, null, 2.54], "notes_on_hse06": ["At 2 of the 6 sites there is no value, as a carrier lay away from the defect, the orbital nearest the gap wasn't the defect's, the changed state wasn't found on it, or a calculation failed. Any mean leaves such sites out."]}], "u_by_charge_in_hse06_ev": {"+2": {"mean": 0.26, "standard_deviation": 0.13, "sites": 3}, "+1": {"mean": 3.02, "standard_deviation": 0.08, "sites": 3}, "0": {"mean": -0.11, "standard_deviation": 0.22, "sites": 3}}, "states_in_hse06": [{"charge": "+3", "sites_by_where_its_carriers_lie": {"on or beside the defect": 4, "some trapped elsewhere in the film": 2}, "sites_where_it_is_the_lowest_of_the_charges_tried_somewhere_in_the_gap": 5, "sites_where_the_lowest_charge_is_unknown_as_one_has_no_energy": 1, "sites_by_unpaired_electrons": {"0": 6}, "sites_with_a_new_bond_between_anions": {"O–O": 3}, "the_guests_spin_and_bonds_are_of": "the 4 of these sites with no carrier elsewhere", "bonds_of_the_added_Ag": {"O": {"mean_number": 4.0, "mean_length_angstrom": 2.07}, "Sr": {"mean_number": 0.2, "mean_length_angstrom": 3.48}}, "formation_energy_in_r2scan_ev": {"mean": -1.27, "standard_deviation": 0.68, "sites": 6}}, {"charge": "+2", "sites_by_where_its_carriers_lie": {"on or beside the defect": 6}, "sites_where_it_is_the_lowest_of_the_charges_tried_somewhere_in_the_gap": 3, "sites_where_the_lowest_charge_is_unknown_as_one_has_no_energy": 1, "sites_by_unpaired_electrons": {"1": 6}, "sites_by_element_with_most_spin": {"Ag": 5, "O": 1}, "spin_on_the_added_Ag_where_the_state_has_unpaired_electrons": {"mean": 0.37, "standard_deviation": 0.16, "sites": 6}, "bonds_of_the_added_Ag": {"O": {"mean_number": 4.0, "mean_length_angstrom": 2.19}, "Sr": {"mean_number": 0.3, "mean_length_angstrom": 3.16}}, "formation_energy_in_r2scan_ev": {"mean": -0.93, "standard_deviation": 0.6, "sites": 6}}, {"charge": "+1", "sites_by_where_its_carriers_lie": {"on or beside the defect": 6}, "sites_where_it_is_the_lowest_of_the_charges_tried_somewhere_in_the_gap": 5, "sites_where_the_lowest_charge_is_unknown_as_one_has_no_energy": 1, "sites_by_unpaired_electrons": {"0": 6}, "bonds_of_the_added_Ag": {"O": {"mean_number": 2.8, "mean_length_angstrom": 2.29}, "Sr": {"mean_number": 1.0, "mean_length_angstrom": 3.25}}, "formation_energy_in_r2scan_ev": {"mean": -0.56, "standard_deviation": 0.47, "sites": 6}}, {"charge": "0", "sites_by_where_its_carriers_lie": {"on or beside the defect": 4, "some trapped elsewhere in the film": 2}, "sites_where_it_is_the_lowest_of_the_charges_tried_somewhere_in_the_gap": 3, "sites_where_the_lowest_charge_is_unknown_as_one_has_no_energy": 1, "sites_by_unpaired_electrons": {"1": 6}, "sites_by_element_with_most_spin": {"Ag": 3, "Ti": 3}, "the_guests_spin_and_bonds_are_of": "the 4 of these sites with no carrier elsewhere", "spin_on_the_added_Ag_where_the_state_has_unpaired_electrons": {"mean": 0.34, "standard_deviation": 0.14, "sites": 4}, "bonds_of_the_added_Ag": {"Sr": {"mean_number": 2.5, "mean_length_angstrom": 3.2}, "O": {"mean_number": 2.0, "mean_length_angstrom": 2.39}, "Ti": {"mean_number": 0.5, "mean_length_angstrom": 3.01}}, "formation_energy_in_r2scan_ev": {"mean": 2.66, "standard_deviation": 0.33, "sites": 6}}, {"charge": "−1", "sites_by_where_its_carriers_lie": {"on or beside the defect": 4, "some trapped elsewhere in the film": 2}, "sites_where_it_is_the_lowest_of_the_charges_tried_somewhere_in_the_gap": 5, "sites_where_the_lowest_charge_is_unknown_as_one_has_no_energy": 1, "sites_by_unpaired_electrons": {"0": 4, "2": 2}, "sites_by_element_with_most_spin": {"Ti": 2}, "the_guests_spin_and_bonds_are_of": "the 4 of these sites with no carrier elsewhere", "bonds_of_the_added_Ag": {"Sr": {"mean_number": 3.5, "mean_length_angstrom": 3.22}, "O": {"mean_number": 1.2, "mean_length_angstrom": 2.44}, "Ti": {"mean_number": 1.2, "mean_length_angstrom": 2.94}}, "formation_energy_in_r2scan_ev": {"mean": 5.85, "standard_deviation": 0.61, "sites": 6}}], "film": {"cells": 6, "atoms_in_a_cell": {"O": 63, "Sr": 21, "Ti": 21}, "atoms_of_all_its_cells_by_number_of_bonds_in_r2scan": {"O": {"2": 2, "3": 56, "4": 251, "5": 65, "6": 4}, "Sr": {"4": 1, "5": 1, "6": 40, "7": 49, "8": 28, "9": 6, "11": 1}, "Ti": {"4": 16, "5": 76, "6": 34}}, "density_in_r2scan_rvv10_g_per_cm3": 4.22, "static_dielectric_constant_in_r2scan": 15.33, "electronic_dielectric_constant_in_r2scan": 3.77, "gap_in_hse06_ev": 4.81, "gap_in_r2scan_ev": 3.46, "cells_found_to_trap_one_hole_stably_with_nothing_added_in_hse06": "6 of 6", "level_of_that_hole_above_valence_edge_in_hse06_ev": {"mean": 0.97, "standard_deviation": 0.1, "sites": 6}, "cells_found_to_trap_one_electron_stably_with_nothing_added_in_hse06": "6 of 6", "level_of_that_electron_above_valence_edge_in_hse06_ev": {"mean": 4.03, "standard_deviation": 0.15, "sites": 6}}, "run_times": ["a batch of r²SCAN relaxations in our DFT code, 170 runs (105 to 106 atoms): 13 to 727 s each on 16 vCPUs (AMD EPYC, Intel Xeon).", "a batch of HSE06 relaxations in our DFT code, 45 runs (105 to 106 atoms): 43 to 996 s each on 16 vCPUs (AMD EPYC).", "a batch of HSE06 single points in our DFT code, 6 runs (106 atoms): 134 to 2,549 s each on 16 vCPUs (AMD EPYC).", "a further HSE06 relaxation in our DFT code, 4 runs (106 atoms): 69 to 393 s each on 16 vCPUs (Intel Xeon).", "a further r²SCAN relaxation in our DFT code, 3 runs (106 atoms): 23 to 44 s each on 16 vCPUs (Intel Xeon).", "a further HSE06 single point in our DFT code, 4 runs (106 atoms): 203 to 367 s each on 8 vCPUs (Intel Xeon)."]}